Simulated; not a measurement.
{"series": "Capture at the (+2/+1) level of Si_Ga in β-Ga₂O₃, alone and with a neighbouring defect", "what_changes": "the neighbour", "about": "These values are gathered from the members' own records, and the series may have further members that aren't given here. A pair of members is compared in the methods that have both. The methods disagree on it if two put it in opposite orders, each by more than any stated margin, and it's otherwise too close to tell if one is within that margin. Signs are counted likewise. A percentage is null where the mean size is within the margin. Agreement between methods doesn't show that they're right.", "quantities": [{"quantity": "the level above the valence band, in eV", "methods_and_checks": ["DFT, in supercells of 120 to 224 sites, with the screened hybrid HSE06, r²SCAN with 1/ε∞ of exact exchange (DD-r²SCAN), the middle-range hybrid HISS and plain r²SCAN. Each has its own band edges and its own curves, along the line between the two charges' minima. A small v is a vacancy. HSE06's levels passed their lab check, missing 55 measured ones, mostly in Si, Ge and GaN, by 0.13 eV on average (10% of the gap), while HISS's and r²SCAN's failed it. HSE06's differences within a host missed by 0.14 eV, nearly their own mean size, its only three in oxides were about 0.4 eV too shallow, and no gate oxide or silicon nitride was checked."], "members": [{"member": "Si_Ga–v_Ga", "note": "Its own record has further notes. The search for starts, in HSE06 or r²SCAN, met a state well under its own lowest Si_Ga–v_Ga(+2), at this charge or another, in which the host had rearranged further or another defect had formed. That state wasn't taken as a start.", "HSE06": 0.45}, {"member": "N_O–Si_Ga", "note": "Its own record has further notes. It's outside the gap in r²SCAN.", "HSE06": 0.96, "DD-r²SCAN": 1.36, "HISS": 1.46}, {"member": "S_O–Si_Ga", "note": "Its own record has further notes. It's outside the gap in r²SCAN.", "HSE06": 0.66, "DD-r²SCAN": 1.28, "HISS": 1.14, "r²SCAN": -0.04}, {"member": "Si_Ga–Ti_Ga", "note": "Its own record has further notes.", "HSE06": 3.24, "DD-r²SCAN": 3.71, "HISS": 3.46, "r²SCAN": 2.7}, {"member": "Fe_Ga–Si_Ga", "note": "Its own record has further notes.", "HSE06": 0.41, "DD-r²SCAN": 0.65, "HISS": 0.56, "r²SCAN": 0.26}]}, {"quantity": "the mean of the two charges' relaxation energies, in eV", "methods_and_checks": ["DFT, in supercells of 120 to 224 sites, with the screened hybrid HSE06, r²SCAN with 1/ε∞ of exact exchange (DD-r²SCAN), the middle-range hybrid HISS and plain r²SCAN. Each has its own band edges and its own curves, along the line between the two charges' minima. A small v is a vacancy. These missed their lab check: 20 in HSE06, mostly in GaN, were too large by 0.17 eV on average (53% of their mean), as an offset and not a factor, though changes within a host were good to 28%."], "members": [{"member": "Si_Ga–v_Ga", "note": "Its own record has further notes.", "HSE06": 1.05, "HISS": 1.32}, {"member": "N_O–Si_Ga", "note": "Its own record has further notes. HSE06's, DD-r²SCAN's, HISS's and r²SCAN's rest on an extended curve. In r²SCAN the relaxation energy of N_O–Si_Ga(+2) is from a calculated point that the curves leave out, where the carrier has partly spread.", "HSE06": 3.18, "DD-r²SCAN": 3.46, "HISS": 3.79}, {"member": "S_O–Si_Ga", "note": "Its own record has further notes. r²SCAN's rests on an extended curve.", "HSE06": 1.11, "DD-r²SCAN": 1.19, "r²SCAN": 0.82}, {"member": "Si_Ga–Ti_Ga", "note": "Its own record has further notes. r²SCAN's rests on an extended curve.", "HSE06": 1.08, "DD-r²SCAN": 1.16, "HISS": 1.2, "r²SCAN": 0.91}, {"member": "Fe_Ga–Si_Ga", "note": "Its own record has further notes. r²SCAN's rests on an extended curve.", "HSE06": 1.07, "DD-r²SCAN": 1.06, "HISS": 1.19, "r²SCAN": 0.96}]}, {"quantity": "the classical barrier to capturing an electron, in eV, where the level is in the gap and the curves give one under 2.5", "methods_and_checks": ["DFT, in supercells of 120 to 224 sites, with the screened hybrid HSE06, r²SCAN with 1/ε∞ of exact exchange (DD-r²SCAN), the middle-range hybrid HISS and plain r²SCAN. Each has its own band edges and its own curves, along the line between the two charges' minima. A small v is a vacancy. These missed their lab check: half of 16 in HSE06 were 0.12 to 2.3 eV where the measured activation energy is under 0.09, so a high one doesn't show that the real capture is slow."], "members": [{"member": "Si_Ga–v_Ga", "note": "Its own record has further notes. HSE06's, DD-r²SCAN's and HISS's rest on an extended curve."}, {"member": "N_O–Si_Ga", "note": "Its own record has further notes. HSE06's, DD-r²SCAN's and HISS's rest on an extended curve.", "HSE06": 0.09, "DD-r²SCAN": 0.02, "HISS": 0.08}, {"member": "S_O–Si_Ga", "note": "Its own record has further notes. DD-r²SCAN's and HISS's rest on an extended curve."}, {"member": "Si_Ga–Ti_Ga", "note": "Its own record has further notes. r²SCAN's rests on an extended curve.", "HSE06": 0.0, "DD-r²SCAN": 0.09, "r²SCAN": 0.09}, {"member": "Fe_Ga–Si_Ga", "note": "Its own record has further notes."}]}, {"quantity": "the classical barrier to capturing a hole, in eV, where the level is in the gap and the curves give one under 2.5", "methods_and_checks": ["DFT, in supercells of 120 to 224 sites, with the screened hybrid HSE06, r²SCAN with 1/ε∞ of exact exchange (DD-r²SCAN), the middle-range hybrid HISS and plain r²SCAN. Each has its own band edges and its own curves, along the line between the two charges' minima. A small v is a vacancy. These missed their lab check: half of 16 in HSE06 were 0.12 to 2.3 eV where the measured activation energy is under 0.09, so a high one doesn't show that the real capture is slow."], "members": [{"member": "Si_Ga–v_Ga", "note": "Its own record has further notes. HSE06's, DD-r²SCAN's and HISS's rest on an extended curve.", "DD-r²SCAN": 0.0, "HISS": 0.04}, {"member": "N_O–Si_Ga", "note": "Its own record has further notes."}, {"member": "S_O–Si_Ga", "note": "Its own record has further notes.", "HSE06": 0.02, "DD-r²SCAN": 0.04, "HISS": 0.01}, {"member": "Si_Ga–Ti_Ga", "note": "Its own record has further notes."}, {"member": "Fe_Ga–Si_Ga", "note": "Its own record has further notes.", "HSE06": 0.09, "DD-r²SCAN": 0.03, "HISS": 0.07}]}]}